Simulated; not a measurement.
{"material": "amorphous Hf₅₉Al₃₅Y₆ oxide", "family": "amorphous high-κ oxides", "design": {"base": "Hf", "second": "Y", "second_percent": 6, "third": "Al", "third_percent": 35, "fourth": null, "fourth_percent": 0, "nitrogen": 0}, "nominal_atomic_percent": {"Al": 12.52, "Hf": 21.11, "O": 64.22, "Y": 2.15}, "method": "One cell of this glass, which learned potentials quenched from the melt and DFT then relaxed. One cell's values scatter about the glass's. Springs kept the hot anions from pairing. So fast a quench leaves more disorder than a real glass has, and the composition may really crystallise or unmix. VASP then calculated the cells in r²SCAN+rVV10 at one k-point, without spin. A cell counts as relaxed if no force is over 0.15 eV/Å. A learned potential proposes how the ions follow a strain or a field, and directions in which it slides are pinned. That can leave one cell's modulus a fifth too high. The moduli are Voigt's averages, an upper bound. Neighbours are counted within 1.32 times the cation's usual distance to its three nearest anions, and their means are over the cations. The mean bond length averages each kind of bond's median. The formation energy is from the elements' crystals and molecules, whose runs had their own cutoff and k-meshes, with no correction. The electrons' responses are plain r²SCAN's. The spectrum is of independent electrons on a finer mesh, with the empty bands raised by HSE06's shift. Tauc's line is fitted where α is 30,000 to 200,000 per cm, and no gap is given where it ends well below the cells' lowest transitions. The index is at 633 nm, from ε∞ in a finite field, with that spectrum's dispersion.", "check_against_measurements": {"summary": "Against measurements on dense films and bulk glasses of oxides and oxynitrides, this method's mean error, and its root-mean-square error in a change, were: density 1% low and 5% (45 cases); Young's modulus 18% low and 21% (29 cases); index 1% high and 3% (34 cases); dielectric constant κ 3% low and 37% (76 cases); Tauc gap 13% low and 23% (31 cases, and 1 with no value). Over amorphous materials of all sorts, they were 1% high and 2% for 50 bond lengths, and 1% high and 13% for 53 coordination numbers. No formation energy or thermal conductivity was compared.", "properties": {"density": {"bar": "met", "least_change_taken_as_resolved": "12%"}, "Young's modulus": {"bar": "missed, with an error in a change of 21% (23% among films), against a bar of 11% and 64% for predicting no change", "least_change_taken_as_resolved": "26%"}, "refractive index": {"bar": "missed, with an error in a change of 4.1% among films, against a bar of 3.5% and 19% for predicting no change", "least_change_taken_as_resolved": "7%"}, "dielectric constant κ": {"bar": "missed, with an error in a change of 37% (45% among films), against a bar of 15% and 90% for predicting no change", "least_change_taken_as_resolved": "57%"}, "Tauc gap": {"bar": "missed, with an error in a change of 23%, against a bar of 9% and 39% for predicting no change", "least_change_taken_as_resolved": "26%"}, "mean bond length": {"bar": "missed, with an error in a change of 2.7% among films, against a bar of 2% and 22% for predicting no change", "least_change_taken_as_resolved": "4%"}, "mean coordination number": {"bar": "missed, with an error in a change of 13% (15% among films), against a bar of 10% and 69% for predicting no change", "least_change_taken_as_resolved": "17%"}}}, "atoms_in_the_cell": {"Al": 12, "Hf": 21, "O": 63, "Y": 2}, "density_g_per_cm3": 7.344, "youngs_modulus_gpa": 161.223, "mean_coordination": 5.686, "mean_bond_length_angstrom": 2.031, "formation_energy_ev_per_atom": -3.588, "static_dielectric_constant": 14.895, "refractive_index": 1.956, "tauc_gap_ev": 5.758, "bulk_modulus_gpa": 148.684, "shear_modulus_gpa": 61.103, "electronic_dielectric_constant": 3.729, "hse06_gap_between_levels_at_gamma_ev": 5.638, "failures": [], "structure_from_the_learned_potential": {"cubic_cell_side_angstrom": 10.628, "positions_angstrom": {"Al": [[1.973, 8.733, 3.897], [0.085, 6.648, 0.159], [3.966, 7.341, 1.634], [3.401, 3.517, 8.065], [8.194, 4.525, 4.927], [6.171, 8.364, 10.318], [4.964, 2.721, 2.173], [5.487, 5.341, 3.92], [5.378, 3.581, 9.949], [5.708, 6.342, 7.828], [0.757, 5.441, 8.022], [6.837, 10.176, 7.687]], "Hf": [[5.92, 3.128, 6.782], [7.766, 4.359, 1.462], [1.827, 1.417, 2.157], [10.327, 2.729, 4.053], [3.285, 6.346, 9.581], [7.402, 7.902, 2.538], [2.485, 1.196, 5.899], [7.483, 7.56, 5.924], [9.864, 10.206, 3.811], [4.265, 0.72, 9.764], [5.951, 0.232, 4.581], [2.14, 4.691, 2.466], [0.372, 8.759, 6.757], [8.439, 5.04, 8.979], [1.18, 0.754, 8.804], [2.052, 9.437, 0.803], [9.144, 9.084, 9.904], [10.097, 6.271, 3.405], [9.819, 2.081, 0.516], [3.965, 8.954, 6.845], [9.309, 2.158, 7.256]], "O": [[2.192, 10.157, 7.131], [5.248, 2.422, 8.614], [6.748, 4.613, 10.266], [3.834, 4.376, 9.672], [1.174, 10.022, 2.684], [8.382, 6.23, 2.012], [6.453, 4.459, 5.157], [10.021, 4.417, 8.034], [5.551, 10.032, 10.597], [8.756, 6.169, 5.014], [5.37, 6.993, 9.424], [9.28, 4.144, 0.086], [7.471, 6.277, 7.549], [9.513, 1.069, 5.096], [9.261, 6.817, 9.751], [3.171, 7.393, 7.866], [2.209, 4.686, 7.453], [3.76, 2.637, 6.451], [7.938, 2.374, 1.343], [5.056, 10.351, 8.024], [3.085, 8.508, 2.533], [0.635, 6.807, 6.907], [9.338, 3.478, 5.67], [0.768, 1.669, 6.944], [5.455, 7.499, 6.57], [5.886, 4.26, 2.493], [10.02, 1.234, 2.596], [0.759, 3.148, 1.814], [7.697, 8.685, 0.703], [3.304, 0.484, 1.195], [2.983, 8.182, 5.293], [0.514, 5.869, 1.675], [6.369, 6.952, 4.056], [3.332, 5.754, 1.259], [7.343, 8.909, 8.847], [10.163, 1.983, 9.148], [5.661, 7.602, 1.419], [0.895, 0.793, 0.352], [0.865, 4.629, 4.135], [1.588, 1.796, 4.204], [1.114, 7.172, 4.017], [5.623, 1.314, 2.926], [8.885, 4.103, 3.297], [4.92, 4.831, 7.44], [0.8, 9.68, 5.005], [8.883, 0.248, 0.131], [7.651, 3.492, 7.749], [5.24, 2.254, 0.48], [9.145, 8.665, 6.155], [1.256, 6.033, 9.623], [8.046, 0.764, 7.747], [6.55, 1.723, 5.584], [2.652, 10.131, 9.59], [7.378, 9.925, 3.264], [10.513, 9.683, 8.482], [3.724, 5.369, 3.95], [3.246, 7.958, 0.112], [9.351, 8.246, 3.272], [3.256, 2.979, 2.391], [0.261, 8.43, 0.365], [2.739, 2.028, 8.912], [6.678, 9.543, 5.997], [4.048, 10.606, 5.227]], "Y": [[2.421, 6.072, 5.617], [6.976, 0.42, 1.291]]}}, "structure_relaxed_by_dft": {"cubic_cell_side_angstrom": 10.594, "positions_angstrom": {"Al": [[2.001, 8.75, 3.909], [0.064, 6.613, 0.154], [3.957, 7.274, 1.63], [3.37, 3.466, 8.027], [8.165, 4.535, 4.93], [6.156, 8.315, 10.268], [4.952, 2.727, 2.167], [5.468, 5.348, 3.906], [5.361, 3.554, 9.91], [5.69, 6.326, 7.767], [0.735, 5.395, 8.009], [6.812, 10.169, 7.678]], "Hf": [[5.868, 3.115, 6.739], [7.749, 4.355, 1.464], [1.824, 1.391, 2.153], [10.28, 2.728, 4.032], [3.274, 6.281, 9.559], [7.378, 7.886, 2.508], [2.429, 1.133, 5.858], [7.492, 7.588, 5.9], [9.848, 10.144, 3.904], [4.242, 0.715, 9.753], [5.923, 0.222, 4.569], [2.126, 4.66, 2.437], [0.455, 8.731, 6.684], [8.388, 5.012, 8.942], [1.162, 0.724, 8.792], [2.042, 9.368, 0.815], [9.116, 9.051, 9.849], [10.06, 6.295, 3.395], [9.789, 2.073, 0.521], [3.942, 8.913, 6.873], [9.282, 2.165, 7.224]], "O": [[2.185, 10.102, 7.166], [5.214, 2.41, 8.574], [6.724, 4.59, 10.227], [3.807, 4.317, 9.632], [1.195, 9.981, 2.687], [8.383, 6.222, 1.986], [6.423, 4.458, 5.137], [9.975, 4.359, 8.021], [5.545, 9.983, 10.548], [8.729, 6.184, 4.996], [5.362, 6.952, 9.378], [9.261, 4.148, 0.095], [7.462, 6.265, 7.491], [9.478, 1.108, 5.136], [9.209, 6.79, 9.711], [3.157, 7.331, 7.847], [2.174, 4.631, 7.417], [3.73, 2.581, 6.418], [7.923, 2.371, 1.359], [5.036, 10.326, 7.994], [3.075, 8.421, 2.549], [0.593, 6.773, 6.92], [9.335, 3.515, 5.66], [0.767, 1.646, 6.935], [5.461, 7.52, 6.536], [5.861, 4.267, 2.477], [9.962, 1.193, 2.633], [0.724, 3.126, 1.831], [7.667, 8.657, 0.675], [3.305, 0.449, 1.206], [2.92, 8.148, 5.34], [0.547, 5.894, 1.686], [6.359, 6.946, 4.054], [3.342, 5.688, 1.22], [7.328, 8.849, 8.77], [10.126, 1.966, 9.124], [5.646, 7.546, 1.401], [0.896, 0.783, 0.366], [0.88, 4.675, 4.111], [1.585, 1.845, 4.186], [1.019, 7.273, 4.114], [5.604, 1.333, 2.939], [8.843, 4.113, 3.295], [4.876, 4.827, 7.393], [0.941, 9.835, 5.021], [8.864, 0.238, 0.132], [7.598, 3.487, 7.714], [5.235, 2.233, 0.482], [9.233, 8.754, 5.872], [1.244, 5.977, 9.606], [8.016, 0.785, 7.78], [6.547, 1.715, 5.565], [2.64, 10.073, 9.58], [7.286, 9.86, 3.259], [10.462, 9.613, 8.395], [3.701, 5.391, 3.908], [3.236, 7.903, 0.117], [9.331, 8.261, 3.172], [3.241, 2.957, 2.358], [0.256, 8.396, 0.335], [2.72, 1.993, 8.891], [6.727, 9.551, 5.989], [4.023, 10.518, 5.217]], "Y": [[2.371, 6.021, 5.595], [6.96, 0.417, 1.299]]}}, "run_times": ["melt and quench on the learned potential PET-MAD-S 1.6 (with VASP's single points, to correct its pressure), 6 runs (98 to 103 atoms): 3,078 to 6,313 s each on 4 vCPUs (AMD EPYC, Intel Xeon).", "r²SCAN+rVV10 relaxation in VASP, 6 runs (98 to 103 atoms): 428 to 1,404 s each on 16 vCPUs (AMD EPYC).", "r²SCAN response to a field in VASP, 4 runs (98 to 103 atoms): 696 to 3,084 s each on 16 vCPUs (AMD EPYC, Intel Xeon).", "r²SCAN+rVV10 force constants in VASP, 4 runs (98 to 103 atoms): 432 to 809 s each on 16 vCPUs (AMD EPYC, Intel Xeon).", "r²SCAN+rVV10 elastic constants in VASP, 6 runs (98 to 103 atoms): 824 to 1,510 s each on 16 vCPUs (AMD EPYC, Intel Xeon).", "HSE06 levels in VASP, 4 runs (98 to 103 atoms): 204 to 267 s each on 16 vCPUs (AMD EPYC, Intel Xeon).", "r²SCAN optical spectrum in VASP, 4 runs (98 to 103 atoms): 563 to 837 s each on 16 vCPUs (AMD EPYC, Intel Xeon)."]}